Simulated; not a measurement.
{"formula": "Ag5AuTe4", "space_group": "C2/m", "property": "electric field gradients and quadrupole couplings", "method": {"name": "r²SCAN+rVV10", "program": "dft", "known_error": "These runs use's own PAW data, which differ from the ground state's."}, "notes": ["The gradients are for atoms at rest. Vzz is the tensor's principal value of largest size. A coupling is the size of eQVzz/h, for the isotope's tabulated quadrupole moment Q (Stone, IAEA, INDC(NDS)-0833, 2021). A site's number counts its element's sites in the structure's order.", "Spin–orbit coupling is left out, which can move the gradients at and beside Au and Te. In our tests it moved some heavy elements' by next to nothing, and Bi's in Bi₂Se₃ by over half."], "caution": "Some of these results are doubtful; see the notes after them.", "values": {"sites": {"Ag1": {"Vzz_1e21_V_per_m2": 6.1, "asymmetry": 0.11}, "Ag2": {"Vzz_1e21_V_per_m2": 4.43, "asymmetry": 0.67}, "Ag3": {"Vzz_1e21_V_per_m2": 5.93, "asymmetry": 0.6}, "Au": {"Vzz_1e21_V_per_m2": -22.9, "asymmetry": 0.25, "Vzz_axis": "towards a neighbouring Te", "isotope": "197Au", "quadrupole_coupling_size_MHz": 303, "highest_NQR_line_MHz": 153}, "Te1": {"Vzz_1e21_V_per_m2": 28.2, "asymmetry": 0.91}, "Te2": {"Vzz_1e21_V_per_m2": 20.4, "asymmetry": 0.31}}}, "structure": {"cell": {"a": 14.543, "b": 4.174, "c": 8.559, "beta": 94.91}, "sites": [["Ag", "2a", 0, 0, 0], ["Ag", "4i", 0.362, 0, 0.5704], ["Ag", "4i", 0.4571, 0, 0.2518], ["Au", "2c", 0, 0, 0.5], ["Te", "4i", 0.1655, 0, 0.6646], ["Te", "4i", 0.3803, 0, 0.9001]], "relaxed_in": "r²SCAN+rVV10", "starting_structure": "a calculated one from the Alexandria database"}, "ground_state": {"method": "r²SCAN+rVV10", "program": "dft", "energy_above_hull_meV_per_atom": 72, "magnetic_order": "none"}, "notes_on_the_results": {"notes": ["By Löwdin's projections in the DFT code, Au's d orbitals hold 9.76 electrons, and dxy + dx²−y² − (dxz + dyz)/2 − dz² is +0.13, with z along the axis of Vzz. These counts move charge from anions to cations, so they compare only between sites with like neighbours, and to about 0.03 electron. A positive imbalance makes Vzz more positive, but uneven p orbitals, which aren't counted, often outweigh it.", "The gradient at Au is less sure than the known error says. Those of linear gold(I) were 11 to 38% too small, and those of square-planar gold(III) up to 1.9 mm/s off, most of all where the measured one is near zero.", "At Ag1, Ag2, Ag3, Te1 and Te2, a coarser mesh of k-points may change the gradient by up to a quarter, or by 0.04 × 10²¹ V/m² where it is small.", "Where the asymmetry is near 1, Vzz's sign and axis say little."]}, "run_times": {"this_property": ["r²SCAN+rVV10 single point with electric field gradients (10 atoms, 1,600 k-points): 38 s on 16 vCPUs (Intel Xeon).", "r²SCAN+rVV10 single point with electric field gradients on a coarser k-mesh as a check (10 atoms, 750 k-points): 38 s on 16 vCPUs (Intel Xeon).", "r²SCAN+rVV10 single point (10 atoms, 384 k-points): 32 s on 16 vCPUs (Intel Xeon).", "Together these used 29 vCPU-minutes."]}}